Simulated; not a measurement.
{"material": "amorphous SiO₂/largely crystalline HfO₂ with an oxide layer of Ag", "family": "dipole layers between amorphous silica and largely crystalline hafnia", "design": {"dopant": "Ag", "codopant": null, "share": 50}, "added_cations_1e14_per_cm2": {"Ag": 7.26}, "method": "Learned potentials made this structure. NEP89 quenched the two films, and PET-MAD relaxed them, and then, with every mass set to 25 u, melted the middle of the stack at 5000 K, held it at 3200 K for 4.5 ps, cooled it to 1400 K in 9 ps and then to 100 K, and relaxed it. r²SCAN at 500 eV (PAW, Γ point, dipole correction) then relaxed it for up to 12 steps, towards 0.12 eV/Å. Atoms tagged 0 stayed where the potentials put them, and those tagged 2 moved as one body. The undoped stacks' and crystalline oxides' values were calculated beforehand in the DFT code, with the same PAW files. A threshold shift is the vacuum step of a blank, which is the same stack with a layer of HfO₂, less this stack's.", "check_against_measurements": "This method missed its check: for six elements, differences between mean shifts were 0.32 V off, where 0.25 was allowed and predicting no change gives 0.44. That supports a large change's direction, and not its size. The other quantities are unchecked. No measured shift was compared for Ag.", "limits": "There is no silicon channel, gate metal or fixed charge, and the layer was put at the interface by hand. The potentials have no explicit long-range electrostatics. PET-MAD's energies favour large dipoles more than r²SCAN's do, so it probably exaggerates differences between layers. The slab's free faces can set its gap. The melt's height is fixed by an assumed volume for each oxide, which the added thickness mostly repeats.", "note": "This is one small glass. Its step scatters from glass to glass by 0.6 to 1.2 V, depending on the layer, so only the mean of many is a prediction. A state's shares are as the DFT code divides it among the atoms, and another division would give other shares.", "zero_of_the_shifts": "The blank only adds HfO₂ to HfO₂, which should shift nothing, yet its vacuum step lies 0.26 ± 0.05 V from that of the stack with no layer, for an unknown cause. So the zero of these shifts is unsure by about that much, and those from the blank were mostly more negative than the measured ones.", "threshold_shift_of_all_cells_V": {"mean": -0.943, "standard_error": 0.082, "cells": 121, "mean_from_the_stack_with_no_layer": -0.669}, "r2SCAN": {"vacuum_step_hafnia_less_silica_eV": -0.524, "slab_gap_eV": 0.907, "highest_filled_state_shares": {"O": 0.34, "Si": 0.01, "Hf": 0.03, "Ag": 0.62}, "lowest_empty_state_shares": {"O": 0.28, "Si": 0.03, "Hf": 0.01, "Ag": 0.68}, "threshold_shift_V": -0.503, "largest_force_left_eV_per_angstrom": 0.506, "dopants": {"Ag": {"effective_coordination_number": 2.8, "oxygen_bond_angstrom": 2.257, "share_of_its_oxygens_on_Si": 0.55, "share_of_its_oxygens_on_Hf": 0.65}}, "Si_O_Si_bridges": 42, "oxygens_on_one_Si": 12, "O_O_bonds": 0}, "structure_from_the_learned_potentials": {"cell_angstrom": [10.5, 10.5, 28.0], "elements": "O Si O Si O O O O O O Si O Si O O O O Si O Si O O O Si O O Si O O O O Si Si Si O O Si O Si O O O O O O O Si Si Si O Si O Si Si O Si O O O O Si O Si Si O O O O O O Si O O Hf O O O O O O O Hf O O Hf O O Hf Hf Hf Hf O O O O O Hf O O O O O Hf O Hf Hf Hf O Hf O Hf Hf O O O Hf O Hf Hf O O O O Hf O O O O O O Hf O O Hf O O Hf O O Hf Hf O O O Ag O Ag Ag O Ag O Ag O Ag Ag Ag", "tags": "100011000101101101011011100110011111000111001110001001111000010000000100112112122211122211122211212112212121122112112112212212222112221121122211111111111111", "positions_angstrom": [[0.992, 3.767, 9.707], [8.499, 0.38, 6.269], [6.005, 5.307, 7.862], [9.253, 5.872, 6.804], [3.986, 1.592, 14.842], [6.792, 3.643, 9.912], [2.183, 1.842, 8.05], [8.112, 10.235, 7.712], [0.698, 2.908, 6.13], [6.031, 8.823, 8.743], [9.8, 2.844, 6.977], [7.697, 5.983, 10.268], [0.983, 2.17, 9.208], [5.594, 0.103, 7.243], [2.557, 5.62, 10.79], [2.994, 0.295, 17.087], [1.512, 9.627, 7.719], [7.331, 9.461, 10.932], [10.091, 1.973, 8.313], [8.931, 6.888, 9.731], [4.268, 4.173, 9.412], [7.318, 10.379, 5.257], [6.965, 0.3, 9.946], [4.127, 5.413, 10.45], [7.988, 10.08, 12.221], [7.854, 5.862, 5.972], [1.434, 7.113, 5.955], [0.994, 4.102, 15.02], [4.685, 6.748, 9.743], [1.994, 0.681, 5.69], [9.397, 4.352, 7.343], [0.696, 5.115, 13.813], [1.0, 5.028, 10.741], [10.257, 1.179, 15.742], [8.436, 8.38, 10.241], [3.273, 8.766, 9.569], [5.011, 2.874, 6.054], [5.503, 6.865, 5.754], [4.252, 7.87, 5.762], [10.363, 6.191, 10.309], [9.619, 5.63, 13.867], [0.984, 1.212, 10.481], [9.069, 6.907, 8.068], [4.816, 9.271, 5.046], [7.8, 4.384, 12.328], [5.72, 8.827, 11.187], [6.909, 4.817, 11.062], [2.5, 8.381, 8.11], [2.096, 2.129, 6.446], [8.59, 2.023, 6.247], [4.929, 8.324, 9.804], [5.71, 4.23, 5.473], [5.738, 3.947, 8.738], [8.027, 5.364, 13.624], [7.27, 4.824, 14.933], [2.808, 1.497, 15.884], [0.775, 4.532, 12.275], [1.685, 7.072, 7.575], [0.053, 6.23, 5.836], [9.991, 10.393, 5.963], [1.025, 9.971, 6.189], [5.35, 5.137, 11.536], [6.66, 10.376, 8.425], [6.28, 5.552, 6.26], [3.852, 8.416, 7.229], [5.303, 1.534, 5.172], [3.381, 3.003, 6.02], [5.571, 2.79, 7.599], [1.128, 8.597, 5.36], [9.438, 0.764, 14.457], [5.718, 0.02, 5.62], [2.946, 6.941, 5.269], [2.381, 5.672, 16.94], [2.877, 7.005, 15.505], [6.344, 9.146, 21.134], [8.092, 7.639, 19.097], [4.581, 8.361, 15.507], [6.341, 3.899, 21.135], [9.791, 8.18, 17.451], [8.094, 3.573, 22.946], [8.094, 8.824, 22.947], [4.592, 5.013, 21.429], [7.268, 6.79, 13.454], [1.144, 0.029, 19.207], [9.812, 1.476, 18.731], [9.842, 9.147, 21.131], [1.1, 1.131, 22.894], [8.092, 10.262, 21.421], [0.941, 4.07, 17.104], [2.907, 1.584, 18.822], [9.804, 6.515, 18.8], [9.846, 1.172, 20.94], [4.594, 1.131, 22.893], [2.84, 3.9, 21.136], [6.228, 5.824, 16.986], [2.658, 2.732, 16.942], [4.594, 10.261, 21.422], [4.67, 2.515, 18.812], [1.091, 3.571, 22.954], [1.627, 6.432, 14.022], [4.385, 5.894, 14.726], [6.343, 6.423, 20.944], [2.842, 7.677, 22.525], [8.107, 5.197, 19.34], [2.842, 2.424, 22.521], [6.171, 6.705, 15.222], [9.843, 2.426, 22.522], [9.93, 5.352, 17.193], [4.682, 9.438, 17.324], [1.088, 8.824, 22.948], [1.093, 5.012, 21.428], [1.11, 9.111, 17.685], [6.365, 0.154, 17.262], [2.845, 1.177, 20.934], [1.061, 7.678, 19.091], [2.723, 6.411, 18.846], [4.589, 3.571, 22.949], [6.453, 6.321, 18.848], [7.892, 9.069, 17.735], [9.846, 3.896, 21.135], [8.086, 1.134, 22.891], [1.135, 5.159, 19.237], [1.099, 6.384, 22.898], [1.092, 10.263, 21.42], [1.003, 2.587, 18.814], [2.847, 6.427, 20.941], [2.841, 9.151, 21.139], [9.842, 6.423, 20.944], [8.095, 6.383, 22.899], [8.031, 2.44, 18.566], [6.319, 1.428, 18.847], [6.341, 1.174, 20.935], [4.594, 8.821, 22.947], [6.344, 7.675, 22.526], [10.012, 0.139, 17.07], [8.181, 10.484, 19.266], [9.843, 7.679, 22.523], [4.549, 5.588, 19.304], [5.937, 8.24, 18.229], [6.341, 2.426, 22.519], [8.095, 5.013, 21.426], [4.593, 6.38, 22.903], [4.485, 10.475, 19.238], [1.503, 8.568, 15.743], [2.371, 10.225, 11.292], [7.423, 8.274, 15.917], [7.832, 9.408, 14.187], [1.43, 9.591, 13.759], [1.339, 1.117, 15.292], [4.397, 3.735, 14.703], [10.024, 2.514, 16.674], [4.216, 9.516, 13.344], [3.12, 8.113, 17.743], [7.8, 3.929, 16.915], [10.192, 0.785, 12.314], [9.799, 7.516, 15.225]]}, "structure_after_r2SCAN": {"cell_angstrom": [10.5, 10.5, 28.0], "elements": "O Si O Si O O O O O O Si O Si O O O O Si O Si O O O Si O O Si O O O O Si Si Si O O Si O Si O O O O O O O Si Si Si O Si O Si Si O Si O O O O Si O Si Si O O O O O O Si O O Hf O O O O O O O Hf O O Hf O O Hf Hf Hf Hf O O O O O Hf O O O O O Hf O Hf Hf Hf O Hf O Hf Hf O O O Hf O Hf Hf O O O O Hf O O O O O O Hf O O Hf O O Hf O O Hf Hf O O O Ag O Ag Ag O Ag O Ag O Ag Ag Ag", "tags": "100011000101101101011011100110011111000111001110001001111000010000000100112112122211122211122211212112212121122112112112212212222112221121122211111111111111", "positions_angstrom": [[1.002, 3.873, 9.569], [8.499, 0.38, 6.269], [6.005, 5.307, 7.862], [9.253, 5.872, 6.804], [3.682, 1.809, 14.457], [6.803, 3.639, 9.889], [2.183, 1.842, 8.05], [8.112, 10.235, 7.712], [0.698, 2.908, 6.13], [6.039, 8.809, 8.698], [9.8, 2.844, 6.977], [7.715, 5.984, 10.244], [0.984, 2.268, 9.172], [5.594, 0.103, 7.243], [2.562, 5.662, 10.747], [2.926, 0.448, 16.767], [1.512, 9.627, 7.719], [7.333, 9.454, 10.915], [10.091, 1.973, 8.313], [8.933, 6.909, 9.72], [4.26, 4.171, 9.395], [7.318, 10.379, 5.257], [6.932, 0.303, 9.94], [4.127, 5.421, 10.42], [8.002, 10.126, 12.164], [7.854, 5.862, 5.972], [1.434, 7.113, 5.955], [1.024, 4.133, 14.848], [4.687, 6.743, 9.687], [1.994, 0.681, 5.69], [9.397, 4.352, 7.343], [0.65, 5.144, 13.677], [1.005, 5.088, 10.664], [10.058, 1.383, 15.547], [8.457, 8.405, 10.216], [3.265, 8.734, 9.582], [5.011, 2.874, 6.054], [5.503, 6.865, 5.754], [4.252, 7.87, 5.762], [10.39, 6.272, 10.273], [9.569, 5.586, 13.79], [0.968, 1.422, 10.532], [9.069, 6.907, 8.068], [4.816, 9.271, 5.046], [7.794, 4.315, 12.27], [5.774, 8.788, 11.146], [6.919, 4.818, 11.032], [2.5, 8.381, 8.11], [2.096, 2.129, 6.446], [8.59, 2.023, 6.247], [4.981, 8.3, 9.791], [5.71, 4.23, 5.473], [5.738, 3.947, 8.738], [7.987, 5.357, 13.527], [7.134, 4.896, 14.793], [2.602, 1.647, 15.622], [0.736, 4.523, 12.152], [1.685, 7.072, 7.575], [0.053, 6.23, 5.836], [9.991, 10.393, 5.963], [1.025, 9.971, 6.189], [5.355, 5.143, 11.494], [6.66, 10.376, 8.425], [6.28, 5.552, 6.26], [3.852, 8.416, 7.229], [5.303, 1.534, 5.172], [3.381, 3.003, 6.02], [5.571, 2.79, 7.599], [1.128, 8.597, 5.36], [9.179, 1.165, 14.25], [5.718, 0.02, 5.62], [2.946, 6.941, 5.269], [2.322, 5.803, 16.682], [2.796, 7.138, 15.251], [6.227, 9.275, 20.856], [8.02, 7.786, 18.784], [4.522, 8.493, 15.287], [6.224, 4.028, 20.858], [9.711, 8.303, 17.119], [7.977, 3.702, 22.669], [7.977, 8.954, 22.67], [4.475, 5.142, 21.151], [7.299, 6.797, 13.24], [1.008, 0.153, 18.88], [9.718, 1.612, 18.519], [9.726, 9.276, 20.853], [0.983, 1.26, 22.616], [7.975, 10.391, 21.143], [0.868, 4.221, 16.955], [2.821, 1.718, 18.564], [9.696, 6.65, 18.508], [9.729, 1.302, 20.662], [4.477, 1.26, 22.616], [2.723, 4.029, 20.858], [5.955, 6.037, 16.718], [2.546, 2.859, 16.689], [4.477, 10.39, 21.144], [4.566, 2.646, 18.557], [0.974, 3.7, 22.676], [1.506, 6.517, 13.806], [4.269, 6.124, 14.324], [6.226, 6.552, 20.667], [2.725, 7.806, 22.248], [7.996, 5.352, 19.039], [2.725, 2.553, 22.243], [6.074, 6.823, 14.942], [9.726, 2.556, 22.244], [9.859, 5.504, 16.891], [4.596, 9.57, 17.142], [0.972, 8.953, 22.67], [0.976, 5.141, 21.151], [1.006, 9.232, 17.386], [6.254, 0.321, 16.97], [2.728, 1.306, 20.656], [0.952, 7.82, 18.797], [2.635, 6.565, 18.578], [4.472, 3.7, 22.672], [6.338, 6.488, 18.573], [7.834, 9.238, 17.454], [9.729, 4.025, 20.857], [7.969, 1.263, 22.614], [1.043, 5.295, 18.947], [0.982, 6.513, 22.62], [0.975, 10.392, 21.143], [0.918, 2.721, 18.612], [2.73, 6.556, 20.664], [2.724, 9.28, 20.861], [9.726, 6.552, 20.666], [7.978, 6.512, 22.622], [7.941, 2.582, 18.399], [6.232, 1.579, 18.585], [6.224, 1.303, 20.658], [4.477, 8.95, 22.67], [6.227, 7.804, 22.248], [9.76, 0.28, 16.798], [8.056, 10.619, 19.0], [9.726, 7.808, 22.246], [4.441, 5.738, 19.041], [5.852, 8.425, 18.054], [6.224, 2.555, 22.241], [7.978, 5.142, 21.149], [4.476, 6.509, 22.626], [4.35, 10.612, 18.964], [1.462, 8.729, 15.405], [2.054, 10.215, 10.692], [7.255, 8.378, 15.699], [7.747, 9.824, 14.251], [0.784, 9.702, 13.564], [1.13, 1.184, 15.087], [4.112, 3.973, 14.248], [9.945, 2.687, 16.515], [4.614, 10.354, 14.174], [3.005, 8.253, 17.454], [7.643, 4.034, 16.744], [9.87, 1.06, 12.086], [9.62, 7.678, 14.859]]}, "run_times": ["melt and quench of 2 cells with the learned potential PET-MAD, 64 runs (156 atoms): 2,082 to 5,046 s each on 4 vCPUs (AMD EPYC, Intel Xeon).", "r²SCAN relaxation, 124 runs (156 atoms): 103 to 966 s each on 16 vCPUs (AMD EPYC, Intel Xeon).", "HSE06 single point, 4 runs (156 atoms): 426 to 676 s each on 16 vCPUs (AMD EPYC, Intel Xeon)."]}